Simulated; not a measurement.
{"formula": "Sr3La4O9", "space_group": "Cc", "property": "Seebeck coefficient against doping and temperature", "of": {"carriers": "electrons"}, "method": {"name": "Boltzmann equation at a constant relaxation time, on r²SCAN's bands with spin–orbit coupling", "program": "The DFT code and BoltzTraP2 26.3.1", "known_error": "In our only tests with gaps over 1 eV in r²SCAN, on three oxides and TiCoSb, whose gaps reach 2.2 eV, it fell short of all 14 measured coefficients, typically by a third. Our checks add no k-points between the lines that a note describes, so a value can occasionally be off by several times what they show, above all where many bands cross near an edge, as in a supercell."}, "notes": ["Each mass is that of one parabolic band with as many electrons and the same conductivity or Seebeck coefficient.", "The values without an axis are for grains of all orientations side by side. In so low a symmetry the axes are the conductivity's principal ones, which are found anew at each doping and temperature.", "While one sign of carrier conducts, the coefficient depends on how the relaxation time changes with energy, and not on its length. The second set of values has scattering in proportion to the density of states, which in doped crystals missed measurements by more, nearly always falling short, and sometimes had the wrong sign.", "The highest power factor is sought among the dopings of 10¹⁷ to 10²¹ per cm³ that give the coefficient the carriers' own sign, and leave the Fermi level within 0.5 eV of the gap.", "Doping only moves the Fermi level in the static crystal's bands, which is crude at 10²¹ per cm³. Phonon drag and polarons are left out, and whether the crystal can be so doped or so heated isn't calculated.", "The remaining notes are on the crystal's structure and ground state.", "The gap in r²SCAN is typically 20 to 30% too narrow, by our tests."], "structure": {"cell": {"a": 11.781, "b": 7.293, "c": 13.427, "beta": 115.21}, "sites": [["Sr", "4a", 0, 0.0652, 0], ["Sr", "4a", 0.0964, 0.1603, 0.276], ["Sr", "4a", 0.1809, 0.4188, 0.9453], ["La", "4a", 0.0961, 0.3593, 0.6592], ["La", "4a", 0.3056, 0.1249, 0.5674], ["La", "4a", 0.3541, 0.3124, 0.225], ["La", "4a", 0.376, 0.1292, 0.863], ["O", "4a", 0.0643, 0.1377, 0.847], ["O", "4a", 0.0927, 0.2656, 0.4725], ["O", "4a", 0.1281, 0.3467, 0.1071], ["O", "4a", 0.1983, 0.0576, 0.682], ["O", "4a", 0.2924, 0.4299, 0.8196], ["O", "4a", 0.3316, 0.1756, 0.3971], ["O", "4a", 0.3696, 0.1863, 0.0443], ["O", "4a", 0.3823, 0.4195, 0.622], ["O", "4a", 0.481, 0.0244, 0.7516]], "relaxed_in": "r²SCAN", "starting_structure": "a calculated one from the Materials Project"}, "values": {"net_doping_per_cm3": [1e+18, 1e+19, 1e+20, 1e+21], "seebeck_coefficient_microvolt_per_K": {"300 K": [-607, -410, -218, -72], "600 K": [-695, -497, -301, -121], "900 K": [-741, -543, -345, -155]}, "seebeck_coefficient_with_scattering_by_density_of_states_microvolt_per_K": {"300 K": [-556, -359, -169, -20], "600 K": [-637, -438, -242, -64], "900 K": [-686, -488, -290, -103]}, "seebeck_coefficient_by_axis_microvolt_per_K": {"best conducting": {"300 K": [-600, -402, -210, -90], "600 K": [-713, -515, -321, -147], "900 K": [-766, -568, -370, -179]}, "second": {"300 K": [-607, -410, -219, -56], "600 K": [-677, -479, -282, -96], "900 K": [-720, -522, -324, -133]}, "third": {"300 K": [-618, -420, -227, -64], "600 K": [-692, -494, -295, -104], "900 K": [-725, -527, -329, -135]}}, "conductivity_over_relaxation_time_1e18_per_ohm_m_s": {"300 K": [0.011, 0.11, 1.1, 8.4], "600 K": [0.0087, 0.087, 0.85, 6.9], "900 K": [0.0067, 0.067, 0.66, 5.6]}, "conductivity_over_relaxation_time_by_axis_1e18_per_ohm_m_s": {"best conducting": {"300 K": [0.012, 0.12, 1.2, 10], "600 K": [0.0099, 0.099, 0.98, 9.1], "900 K": [0.0085, 0.085, 0.84, 7.8]}, "second": {"300 K": [0.012, 0.12, 1.2, 8.3], "600 K": [0.0088, 0.087, 0.85, 6.2], "900 K": [0.0062, 0.062, 0.6, 4.7]}, "third": {"300 K": [0.0087, 0.087, 0.86, 6.8], "600 K": [0.0074, 0.074, 0.72, 5.4], "900 K": [0.0054, 0.054, 0.53, 4.2]}}, "fermi_level_above_the_conduction_band_bottom_eV": {"300 K": [-0.12, -0.06, 0.01, 0.12], "600 K": [-0.3, -0.18, -0.06, 0.1], "900 K": [-0.51, -0.33, -0.15, 0.06]}, "conductivity_mass_in_electron_masses": {"300 K": [2.6, 2.6, 2.7, 3.3], "600 K": [3.2, 3.3, 3.3, 4.1], "900 K": [4.2, 4.2, 4.3, 5.1]}, "seebeck_mass_in_electron_masses": {"300 K": [2.4, 2.4, 2.4, 2.5], "600 K": [2.4, 2.4, 2.4, 2.3], "900 K": [2.3, 2.3, 2.3, 2.1]}, "highest_power_factor_over_relaxation_time_1e10_W_per_m_K2_s": {"300 K": 5.7, "600 K": 11, "900 K": 14}, "doping_at_that_power_factor_per_cm3": {"300 K": 3e+20, "600 K": 5e+20, "900 K": 7e+20}, "seebeck_coefficient_at_that_power_factor_microvolt_per_K": {"300 K": -147, "600 K": -171, "900 K": -182}, "gap_of_these_bands_eV": 4.28}, "ground_state": {"method": "r²SCAN", "program": "dft", "energy_above_hull_meV_per_atom": 38, "magnetic_order": "none"}, "notes_on_the_results": {"notes": ["The bands have a gap of 4.28 eV, against a gap of 4.29 eV without spin–orbit coupling. r²SCAN puts empty f bands too low and filled ones too high, so these results would be unreliable if the narrow f bands of La lay near a band edge, which this calculation doesn't tell.", "The sums count the calculated bands' states within 1.2 eV of the band edges, with BoltzTraP2's limit on the Fermi function's argument (fd._FD_XMAX) set to 60. For the second set, our script finds the mean squared velocity at each energy in bins of 0.005 meV, on up to eight randomly shifted k-meshes.", "BoltzTraP2 interpolated the bands from 767 k-points that symmetry leaves distinct, and misses further points near the edges by about 1 meV. The crystal's lattice planes lie up to 12.1 Å apart, so each k-point near a band edge was put on a line of 16 across the zone, at right angles to those planes. As a check, the sums were repeated with lines of half as many, and with a Fourier series that is smoother from one line to the next, each time with other random shifts. That changes the given tables of Seebeck coefficients and conductivities by 2% or less, with a coefficient's size taken as at least 86 μV/K and at most 500."]}, "run_times": {"this_property": ["r²SCAN+SOC single point with band energies, 2 runs (32 atoms, 24 k-points): 2.2 min (bands at 25 k-points) and 3.2 min (bands at 84 k-points) on 16 vCPUs (AMD EPYC).", "r²SCAN+SOC single point with band energies, 5 runs (32 atoms, 24 k-points, bands at 140 k-points): 6.4 to 12 min each on 16 vCPUs (Intel Xeon), summing to 43 min.", "BoltzTraP2, band interpolation and Boltzmann transport, 3 runs (32 atoms, 90 bands): from 51 s to 2.4 min (both of those: 767 irreducible k-points) on 4 vCPUs (AMD EPYC), summing to 4.9 min.", "Together these used 13 vCPU-hours."]}}